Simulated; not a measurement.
{"formula": "SrSn2Se4", "space_group": "Fdd2", "property": "the gap in a hybrid made for molecules, with unscreened exchange at long range", "method": {"name": "a long-range corrected hybrid, starting from the crystal as relaxed in r²SCAN+rVV10", "program": "dft", "settings": {"hybrid": "CAM-B3LYP"}, "run_in": "CAM-B3LYP", "as_run": ["The DFT code calculated the crystal as relaxed in r²SCAN+rVV10, with no atom moved, in CAM-B3LYP, which has 19% exact exchange at short range and 65% at long range, with parameters fitted to molecules."], "in_general": "CAM-B3LYP (Yanai et al., 2004) and LC-ωPBE (Vydrov and Scuseria, 2006) lack a crystal's screening. Spin–orbit coupling and zero-point motion are left out. Allowing for those, in our tests CAM-B3LYP's gaps were 1 to 3 eV too wide in semiconductors and main-group oxides, and LC-ωPBE's 4 to 5, reaching 5 and 7 with partly filled d shells. CAM-B3LYP was within about 1 eV in alkali halides and alkaline-earth fluorides. The DFT code gives the levels and the moments. Our own scripts find the band edges, taking levels between the k-mesh's points from a like hybrid of shorter range."}, "notes": ["The DFT code calculated the crystal as relaxed in r²SCAN+rVV10, with no atom moved, in CAM-B3LYP, which has 19% exact exchange at short range and 65% at long range, with parameters fitted to molecules."], "structure": {"cell": {"a": 21.085, "b": 21.079, "c": 15.098}, "sites": [["Sr", "8a", 0, 0, 0], ["Sr", "8a", 0, 0, 0.4777], ["Sr", "16b", 0.0031, 0.2465, 0.9911], ["Sn", "16b", 0.0575, 0.1259, 0.1938], ["Sn", "16b", 0.0856, 0.3764, 0.2714], ["Sn", "16b", 0.1064, 0.3744, 0.7759], ["Sn", "16b", 0.1126, 0.1247, 0.7525], ["Se", "16b", 0.0376, 0.3744, 0.5915], ["Se", "16b", 0.0249, 0.1221, 0.8676], ["Se", "16b", 0.0147, 0.1274, 0.3503], ["Se", "16b", 0.0299, 0.3763, 0.0771], ["Se", "16b", 0.1099, 0.2228, 0.6539], ["Se", "16b", 0.1101, 0.028, 0.6511], ["Se", "16b", 0.1191, 0.2224, 0.1422], ["Se", "16b", 0.1191, 0.0288, 0.1432]], "relaxed_in": "r²SCAN+rVV10", "starting_structure": "a measured one from the Crystallography Open Database"}, "values": {"band_gap_by_CAM-B3LYP_in_eV": 4.38}, "notes_on_the_results": {"notes": ["Band gap (CAM-B3LYP): 4.38 eV, indirect, from a point near k = (0.28, 0, 0.32) to a point near k = (0, 0, 0.39). At their nearest, the two edges' k-points lie 0.09 Å⁻¹ apart. The least direct gap is 4.41 eV, at a point near k = (0, 0, 0.33). r²SCAN+rVV10's own gap is 1.50 eV, and its least direct gap is 1.53 eV. Here k is in the reciprocal axes of the conventional cell."]}, "run_times": {"this_calculation": ["CAM-B3LYP single point (56 atoms, 4 k-points): 12 min on 32 vCPUs (AMD EPYC).", "The DFT code, double-range-separated hybrid single point with band energies (56 atoms, 4 k-points, bands at 3 k-points): 25 min on 32 vCPUs (AMD EPYC).", "Together these used 19 vCPU-hours."]}}